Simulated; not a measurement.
{"formula": "Sr4AlBi4", "space_group": "P4_2/nmc", "property": "electric field gradients and quadrupole couplings", "method": {"name": "r²SCAN+rVV10", "program": "dft", "known_error": "In our tests on 74 crystals, 83 quadrupole couplings of various elements lay typically 10% from the measured ones, and within 25% four times in five, though small ones can be far off."}, "notes": ["The gradients are for atoms at rest. Vzz is the tensor's principal value of largest size. A coupling is the size of eQVzz/h, for the isotope's tabulated quadrupole moment Q (Stone, IAEA, INDC(NDS)-0833, 2021, and for Bi arXiv:2503.19488). The gradients are calculated with harder PAW data than usual, which can change the gradients at elements other than Bi by about a tenth.", "Spin–orbit coupling is left out, which can move the gradients at and beside Bi. In our tests it moved some heavy elements' by next to nothing, and Bi's in Bi₂Se₃ by over half."], "caution": "Some of these results are doubtful; see the notes after them.", "values": {"sites": {"Sr": {"Vzz_1e21_V_per_m2": -1.58, "asymmetry": 0.57, "isotope": "87Sr", "quadrupole_coupling_size_MHz": 11.6, "highest_NQR_line_MHz": 1.89}, "Al": {"Vzz_1e21_V_per_m2": 0.25, "asymmetry": 0.0, "isotope": "27Al", "quadrupole_coupling_size_MHz": 0.881, "highest_NQR_line_MHz": 0.264}, "Bi": {"Vzz_1e21_V_per_m2": 35.2, "asymmetry": 0.23, "Vzz_axis": "towards a neighbouring Al", "isotope": "209Bi", "quadrupole_coupling_size_MHz": 360, "highest_NQR_line_MHz": 59.7}}}, "structure": {"origin_choice": 2, "cell": {"a": 9.682, "c": 6.997}, "sites": [["Sr", "8g", 0.25, 0.0138, 0.5509], ["Al", "2a", 0.75, 0.25, 0.75], ["Bi", "8g", 0.25, 0.5105, 0.0361]], "relaxed_in": "r²SCAN+rVV10", "starting_structure": "a calculated one from the Alexandria database"}, "ground_state": {"method": "r²SCAN+rVV10", "program": "dft", "energy_above_hull_meV_per_atom": 38, "magnetic_order": "none"}, "notes_on_the_results": {"notes": ["By Löwdin's projections, Bi's p orbital along the axis of Vzz holds 1.11 electrons, and the two across it 1.35 each on average. These counts move charge from anions to cations, so they compare only between sites with like neighbours, and to about 0.03 electron. In our tests such counts followed large changes of a gradient, but not always those of about 10%.", "At Sr and Al, a coarser mesh of k-points may change the gradient by up to a quarter, or by 0.04 × 10²¹ V/m² where it is small.", "The remaining notes are on the crystal's structure and ground state.", "Spin–orbit coupling takes the ground state's density of states at the Fermi level from 0.49 to 0.37 per eV per atom."]}, "run_times": {"this_property": ["r²SCAN+rVV10 single point with electric field gradients, 2 runs (18 atoms, 800 eV cutoff): 66 s (175 k-points) and 2.6 min (300 k-points) on 16 vCPUs (Intel Xeon).", "r²SCAN+rVV10 single point (18 atoms, 175 k-points): 22 s on 16 vCPUs (Intel Xeon).", "Together these used 66 vCPU-minutes."]}}